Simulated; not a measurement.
{"formula": "Ba2CdUO6", "space_group": "C2/m", "property": "effective masses", "method": {"name": "r²SCAN without spin–orbit coupling or phonons, as the bare bands' conductivity masses, averaged over each edge's carriers at 300 K", "program": "The DFT code and BoltzTraP2 26.3.1"}, "notes": ["A carrier's mass is the harmonic mean over directions.", "The distance to the next band is the least at one k-point, among the states within 0.1 eV of the edge.", "Values are capped at 50 mₑ. A heavier mass is only rough, and the interpolation's noise can make it far too light.", "In reality an actinide's 5f bands are much changed by spin–orbit coupling and by correlation, which are left out, so the figures for any edge that is made of them are only a rough guide.", "Coordinates of k are in the reciprocal axes of the conventional cell.", "The remaining notes are on the crystal's structure and ground state.", "Where empty 5f levels set the gap, that in r²SCAN can be far narrower than a hybrid functional's, and we haven't tested it against measurement.", "With spin–orbit coupling a gap in r²SCAN is usually too narrow, so it needn't be nearer the real one than the gap without."], "caution": "Some of these results are doubtful; see the notes after them.", "structure": {"cell": {"a": 10.574, "b": 6.078, "c": 6.162, "beta": 125.62}, "sites": [["Ba", "4i", 0.251, 0, 0.7455], ["Cd", "2a", 0, 0, 0], ["U", "2d", 0, 0.5, 0.5], ["O", "4i", 0.2635, 0, 0.1942], ["O", "8j", 0.0376, 0.2609, 0.3011]], "relaxed_in": "r²SCAN", "starting_structure": "a calculated one from the Alexandria database"}, "values": {"electron_mass_mₑ": "over 50", "electron_masses_by_direction_mₑ": {"normal to the ab plane": "over 50", "along b": "over 50", "along a": "over 50"}, "electron_density_of_states_mass_mₑ": "over 50", "conduction_bottom_at": "zone-boundary point k = (0.5, 0.5, −0.5)", "distance_to_the_next_conduction_band_eV": 0.74, "hole_mass_mₑ": 1.4, "hole_masses_by_direction_mₑ": {"along b": 0.79, "along c": 1.1, "normal to the bc plane": 17}, "hole_density_of_states_mass_mₑ": 3.9, "effective_density_of_valence_states_at_300_K_per_cm3": 2e+20, "valence_top_at": "zone-boundary point k = (0.5, 0.5, 0)", "distance_to_the_next_valence_band_eV": 0.1}, "ground_state": {"method": "r²SCAN", "program": "dft", "energy_above_hull_meV_per_atom": 0, "magnetic_order": "none"}, "notes_on_the_results": {"notes": ["The conduction band comes within 0.02 eV of its bottom at the zone-boundary point k = (0.5, 0.5, 0) too.", "Electrons, whose edge lies at the zone-boundary point k = (0.5, 0.5, −0.5): 1600 mₑ normal to the ab plane, 1900 along b and 2400 along a, with a harmonic mean of 1900. Their band comes within 0.02 eV of that edge at the zone-boundary point k = (0.5, 0.5, 0), where the gap counts as direct. Their density-of-states mass, with all bands and valleys, is 54 mₑ. At the edge's own wavevector, the next band lies 0.81 eV higher. Among the states within 0.1 eV of the edge, that vertical distance falls to about 0.74 eV."], "on_the_method": {"known_error": "We have no test on bands as narrow as its electrons', whose masses depend strongly on the functional, and whose real carriers often hop as small polarons."}}, "run_times": {"this_property": ["r²SCAN single point with band energies (10 atoms, 4×4×4 k-mesh, bands at 100 k-points): 26 s on 4 vCPUs (Intel Xeon).", "r²SCAN single point with band energies, 4 runs (10 atoms, 4×4×4 k-mesh): from 8 s to 22 s (both of those: bands at 320 k-points) on 16 vCPUs (Intel Xeon), summing to 54 s.", "BoltzTraP2, band interpolation and Boltzmann transport (10 atoms, 3 bands, 616 irreducible k-points): 10 s on 4 vCPUs (AMD EPYC).", "Together these used 17 vCPU-minutes."]}}